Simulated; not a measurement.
{"formula": "NiAu2GeO4", "space_group": "P2/m", "property": "electronic permittivity and Born charges", "method": {"name": "HSE06 perturbation theory, with the ions held, on the structure from r²SCAN+U (U = 2.4 eV on Ni), in its magnetic order", "program": "dft", "known_error": "In our tests of HSE06 on 15 magnetic insulators, beside four in which it gave no value or didn't finish, the electronic permittivity was typically 6% from the measured one, and no crystal's mean error was much over 10%, except in two compounds of Eu, whose values were 20 and 51% too high."}, "notes": ["The indices and the reflectance, at normal incidence, hold well below the gap and above the vibrations, and the polarisability is by Clausius and Mossotti's relation. A single permittivity is a mean over directions, and the single index and the reflectance follow from the mean electronic permittivity. The principal indices are listed lowest first, and the birefringence is their spread.", "Tensors have x along a and y in the plane of a and b, and a Born tensor is that of the atom at its site's listed position, with a row for each direction of the field. An element's sites are numbered in the structure's order.", "The structure's stability wasn't tested in HSE06.", "The remaining notes are on the crystal's structure and ground state.", "The ground state's two gaps alone don't show whether spin–orbit coupling has inverted the bands.", "In our tests on oxides of divalent Mn or Ni, the gap in r²SCAN with a U was mostly too narrow, by up to 1.8 eV.", "r²SCAN+U can choose the wrong magnetic order, or give one to a crystal that really has none."], "caution": "Some of these results are doubtful; see the notes after them.", "values": {"electronic_permittivity": 7.03, "refractive_index": 2.65, "principal_refractive_indices": [2.35, 2.787, 2.792], "birefringence": 0.442, "reflectance_below_the_gap": 0.205, "electronic_polarisability_Å3_per_formula_unit": 15.2, "electronic_permittivity_tensor": [[7.77, 0, -0.04], [0, 7.79, 0], [-0.04, 0, 5.52]], "born_charges_e": [{"site": "Ni", "mean": 2.02, "tensor": [[2.41, 0, -0.19], [0, 2.09, 0], [-0.26, 0, 1.58]]}, {"site": "Au1", "mean": 1.13, "tensor": [[0.55, 0, 0.21], [0, 0.63, 0], [0.11, 0, 2.2]]}, {"site": "Au2", "mean": 1.29, "tensor": [[0.88, 0, -0.18], [0, 0.82, 0], [-0.2, 0, 2.17]]}, {"site": "Ge", "mean": 4.2, "tensor": [[4.02, 0, 0.14], [0, 4.68, 0], [0.31, 0, 3.91]]}, {"site": "O1", "mean": -2.28, "tensor": [[-1.93, 0, -0.02], [0, -2.36, 0], [0.25, 0, -2.55]]}, {"site": "O2", "mean": -2.04, "tensor": [[-2.0, 0, 0.02], [0, -1.75, 0], [-0.23, 0, -2.38]]}]}, "structure": {"cell": {"a": 5.226, "b": 2.977, "c": 6.428, "beta": 107.55}, "sites": [["Ni", "1a", 0, 0, 0], ["Au", "1f", 0, 0.5, 0.5], ["Au", "1g", 0.5, 0, 0.5], ["Ge", "1e", 0.5, 0.5, 0], ["O", "2m", 0.4096, 0, 0.161], ["O", "2n", 0.1369, 0.5, 0.8411]], "relaxed_in": "r²SCAN+U (U = 2.4 eV on Ni)", "starting_structure": "a calculated one, made by putting other elements into a structure from the Materials Project or the Crystallography Open Database and relaxing it with the learned potential PET-OMat"}, "ground_state": {"method": "r²SCAN+U", "program": "dft", "energy_above_hull_meV_per_atom": 22, "magnetic_order": "antiferromagnetic"}, "notes_on_the_results": {"notes": ["Those differ slightly, which adds to the error of any difference between the runs, and can by itself fail a check.", "The field's first k-mesh was too coarse, so HSE06's response is from a finer one.", "Where the gap without exact exchange is narrow or closed, as it is here, HSE06's electronic permittivity can be far off.", "Spin–orbit coupling may invert the bands, and these values, which leave it out, could then be far off."]}, "run_times": {"this_property": ["HSE06 single point (16 atoms, 48 k-points, spin-polarised): 2.6 min on 16 vCPUs (AMD EPYC).", "HSE06 DFPT permittivity and Born charges with their ground state (16 atoms, 48 k-points, spin-polarised): 27 min on 32 vCPUs (Intel Xeon).", "PBEsol+U single point, 2 runs (16 atoms, 48 k-points, spin-polarised): 8 to 18 s each on 4 vCPUs (Intel Xeon).", "PBEsol+U search for the lowest filling of the orbitals, 2 runs (16 atoms, 18 k-points, spin-polarised, light settings): 10 to 20 s each on 4 vCPUs (Intel Xeon).", "PBEsol+U single point (16 atoms, 462 k-points, spin-polarised): 32 s on 16 vCPUs (Intel Xeon).", "PBEsol+U single point, 2 runs (16 atoms, 30 k-points, spin-polarised, light settings): 12 s each on 4 vCPUs (Intel Xeon).", "PBEsol+U single point with band energies, 3 runs (16 atoms, 462 k-points, spin-polarised): from 35 s (bands at 25 k-points) to 56 s (bands at 324 k-points) on 16 vCPUs (Intel Xeon), summing to 2.2 min.", "HSE06 DFPT permittivity and Born charges with their ground state (16 atoms, 180 k-points, further k-points of its own for the field's response, spin-polarised): 1.7 h on 32 vCPUs (Intel Xeon).", "Together these used 71 vCPU-hours."]}}